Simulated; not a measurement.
{"formula": "La3Pd2Sn4", "space_group": "C2/m", "property": "electric field gradients and quadrupole couplings", "method": {"name": "r²SCAN", "program": "our DFT code", "known_error": "In our tests on 74 crystals, 83 quadrupole couplings of various elements lay typically 10% from the measured ones, and within 25% four times in five, though small ones can be far off."}, "notes": ["The gradients are for atoms at rest. Vzz is the tensor's principal value of largest size. A coupling is the size of eQVzz/h, for the isotope's tabulated quadrupole moment Q (Stone, IAEA, INDC(NDS)-0833, 2021). A site's number counts its element's sites in the structure's order.", "Spin–orbit coupling is left out, which can move the gradients at and beside Sn. In our tests it moved some heavy elements' by next to nothing, and Bi's in Bi₂Se₃ by over half.", "The gradient at Pd is what is left of large parts that cancel. In our repeats of gradients over 0.3 × 10²¹ V/m² that passed our other checks, our DFT code's and VASP's sizes differed by over a quarter at 3 of 36 sites of Pd and 12 of 55 of Pt."], "caution": "Some of these results are doubtful; see the notes after them.", "values": {"sites": {"La1": {"Vzz_1e21_V_per_m2": 4.49, "asymmetry": 0.47, "Vzz_axis": "at 66° to its shortest bond (to Sn)", "isotope": "139La", "quadrupole_coupling_size_MHz": 22.4, "highest_NQR_line_MHz": 4.68}, "La2": {"Vzz_1e21_V_per_m2": 2.67, "asymmetry": 0.27, "Vzz_axis": "at 80° to its shortest bond (to Pd)", "isotope": "139La", "quadrupole_coupling_size_MHz": 13.3, "highest_NQR_line_MHz": 2.82}, "Pd": {"Vzz_1e21_V_per_m2": 1.47, "asymmetry": 0.61, "isotope": "105Pd", "quadrupole_coupling_size_MHz": 23.4, "highest_NQR_line_MHz": 6.61}, "Sn1": {"Vzz_1e21_V_per_m2": 14.1, "asymmetry": 0.61}, "Sn2": {"Vzz_1e21_V_per_m2": -20.4, "asymmetry": 0.13}}}, "structure": {"cell": {"a": 11.685, "b": 4.714, "c": 9.049, "beta": 105.65}, "sites": [["La", "2a", 0, 0, 0], ["La", "4i", 0.3701, 0, 0.3112], ["Pd", "4i", 0.3062, 0, 0.6277], ["Sn", "4i", 0.0863, 0, 0.3974], ["Sn", "4i", 0.2919, 0, 0.9248]], "relaxed_in": "r²SCAN", "starting_structure": "a calculated one from the Alexandria database"}, "ground_state": {"method": "r²SCAN", "program": "our DFT code", "energy_above_hull_meV_per_atom": 15, "magnetic_order": "none"}, "notes_on_the_results": {"notes": ["At Pd, Sn1 and Sn2, a coarser mesh of k-points may change the gradient by up to a quarter, or by 0.04 × 10²¹ V/m² where it is small."]}, "run_times": {"this_property": ["Our DFT code, r²SCAN single point with electric field gradients, 2 runs (9 atoms): 21 s (810 k-points) and 43 s (1,728 k-points) on 16 vCPUs (AMD EPYC)."]}}